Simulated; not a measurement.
{"formula": "Be2PN3", "space_group": "Cmc2_1", "property": "point defect", "of": {"defect": "interstitial Li"}, "method": {"name": "DD-RSH-CAM supercell at one k-point, with the atoms held where r²SCAN left them after a search in PBEsol, and corrected for its size", "program": "VASP 6.6.1, with our DFT code for the band gap and the permittivities, and pydefect 0.10.1 for the correction"}, "notes": ["Charges from +1 to −1 were calculated, in a supercell of 96 atoms whose images lie 9.7 Å apart. There, at one mean-value k-point, away from Γ, VASP relaxed seven defect structures with PBEsol, and then, with r²SCAN, the best at each charge that the defect held. A relaxation stops, often at its first step in the second functional, once it is predicted to gain under 4 meV more in the first or 8 meV in the second, and that gain is counted. One that runs out of steps may have up to 50 meV left. The size correction (after Kumagai and Oba) uses a static permittivity of 8.3 to 9.4 by axis.", "VASP then ran DD-RSH-CAM on four of the defect's structures and on the perfect cell, with the atoms held. Those are the states that were stable in r²SCAN or might become so, and the hybrid hasn't tested any other charge. The valence-band top is the perfect cell's highest level, moved by r²SCAN's step from its k-point to the true top, and the gap of 7.3 eV is DD-RSH-CAM's by our DFT code. DD-RSH-CAM's share of exact exchange falls from 100% at short range to 23% at long range, which is the inverse of the crystal's electronic permittivity, and is half way between at 0.3 Å.", "Only its likeliest places were calculated, so a lower one may have been missed. Only the nearest neighbours are listed, so longer bonds may be left out.", "The remaining notes are on the crystal's structure and ground state.", "The gap in r²SCAN is typically 20 to 30% too narrow, by our tests."], "caution": "Some of these results are doubtful; see the notes after them.", "values": {"host_band_gap_eV": 7.32, "stable_charges": null, "transition_levels": null}, "structure": {"cell": {"a": 8.428, "b": 4.873, "c": 4.564}, "sites": [["Be", "8b", 0.1714, 0.1613, 0], ["P", "4a", 0, 0.3236, 0.484], ["N", "4a", 0, 0.3509, 0.8554], ["N", "8b", 0.16, 0.1733, 0.3794]], "relaxed_in": "r²SCAN", "starting_structure": "a calculated one, made by putting other elements into a structure from the Materials Project or the Crystallography Open Database and relaxing it with the learned potential PET-OMat"}, "ground_state": {"method": "r²SCAN", "program": "our DFT code", "energy_above_hull_meV_per_atom": 0, "magnetic_order": "none"}, "notes_on_the_results": {"notes": ["The study in r²SCAN has these doubts. A charge more negative than 0 would be unusual for this defect, and isn't counted. By this method an electron also traps itself in the perfect crystal, by perhaps 0.21 eV, so no more than the rest of its depth binds it to the defect. Whether a charge more negative than 0 is stable isn't known, since that turns on an energy that this method can't give. The hybrid ran only on its structures, so a level beside a charge of −1 isn't settled here either.", "As the Fermi level rises through the gap, the defect's charge seems to go from +1 to −1. (+1/−1) isn't settled, and came out 5.98 eV above the valence-band top and 1.34 eV below the conduction-band bottom. It takes more than one electron at once (negative U), and there the charge 0 lies 0.53 eV higher.", "Counting from the valence-band top, the study from r²SCAN's energies, in HSE06's gap of 6.3 eV, has (+1/0) at 5.20 eV; (0/−1) unsettled at 5.60 eV. That puts (+1/0) 1.13 eV below HSE06's conduction-band bottom. That study's energy at a charge of 0 isn't plain r²SCAN's, whose self-interaction tends to spread a carrier. The trapped electron's energy is taken from its orbital, as calculated in the same structure without that carrier. Not all of that study's levels are settled.", "At a charge of +1, it has 5 N at 1.78 to 2.14 Å, 3 Be at 1.86 to 2.09 Å and 1 P at 2.15 Å. At a charge of −1, it has 3 N at 1.74 to 1.85 Å, 3 Be at 1.98 to 2.08 Å and 1 P at 2.09 Å, and one P atom has moved 0.8 Å away from it.", "With self-interaction taken out, the study in r²SCAN traps an electron 1.13 eV from the conduction-band bottom, at a charge of 0. Methods can differ by half an eV or more on such a carrier, even on one structure.", "At a charge of −1 the defect has more electrons than its kind usually holds. The extra electrons may be trapped on the host's atoms beside it, and no run shows whether they would be lower if trapped far away."], "on_the_method": {"known_error": "This sort of defect wasn't checked systematically, but donors' levels deeper than 0.1 eV were 0.4 eV from measured ones on average, and anion vacancies' 0.2 eV."}}, "run_times": {"this_property": ["Our DFT code, r²SCAN DFPT permittivity and Born charges with their ground state (12 atoms, 90 k-points, further k-points of its own for the field's response): 6 s on 16 vCPUs (AMD EPYC).", "Our DFT code, RPA@r²SCAN dielectric matrix at one q-point with its ground state (12 atoms, 6 k-points, 841 empty bands, 150 eV screening cutoff): 24 s on 4 vCPUs (Intel Xeon).", "Our DFT code, DD-RSH-CAM single point (12 atoms, 64 k-points): 21 s on 16 vCPUs (Intel Xeon).", "Our DFT code, DD-RSH-CAM's screened stand-in single point with band energies (12 atoms, 64 k-points, bands at 4 k-points): 24 s on 16 vCPUs (Intel Xeon).", "Our DFT code, r²SCAN single point (12 atoms, 90 k-points): 3 s on 4 vCPUs (AMD EPYC 9R45).", "Our DFT code, HSE06 single point with band energies (12 atoms, 64 k-points, bands at 4 k-points): 15 s on 16 vCPUs (AMD EPYC).", "Our DFT code, r²SCAN single point with band energies (12 atoms, 216 k-points, bands at 4 k-points): 4 s on 4 vCPUs (AMD EPYC 9R45).", "Our DFT code, r²SCAN DFPT Γ-point phonons, permittivity and Born charges with their ground state (12 atoms, 90 k-points, further k-points of its own for the field's response): 14 s on 16 vCPUs (AMD EPYC).", "pydefect, finite-size charge corrections, 17 runs: 2 to 3 s each on 4 vCPUs, summing to 35 s.", "Its runs, timed or not, include those on the perfect crystal, and the semilocal search for the defect's structures."]}}